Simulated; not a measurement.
{"formula": "Pb4SnTeS4", "space_group": "R3m", "property": "refractive index and optical absorption", "method": {"name": "r²SCAN with spin–orbit coupling, by independent particles, with the shift that would give HSE06's gap without the coupling, and without excitons, local fields or phonons", "program": "dft"}, "notes": ["Optical spectrum by independent particles, in the DFT code with r²SCAN and spin–orbit coupling, on the structure that r²SCAN+rVV10 relaxed, without excitons, local fields or phonons. Each transition is smeared by 0.1 eV, which limits how well an onset is placed.", "The remaining notes are on the crystal's structure and ground state.", "Without spin–orbit coupling, the gap in r²SCAN+rVV10 of a compound of Pb, Bi or Po can be far wider than the real one, as it is in PbTe and Bi₂Te₃.", "With spin–orbit coupling a gap in r²SCAN+rVV10 is usually too narrow, so it needn't be nearer the real one than the gap without."], "caution": "Some of these results are doubtful; see the notes after them.", "values": {"refractive_index_at_589_nm": null, "onset_of_direct_absorption_at_1_per_μm_eV": null}, "structure": {"cell": {"a": 4.259, "c": 52.004}, "sites": [["Pb", "3a", 0, 0, 0], ["Pb", "3a", 0, 0, 0.1942], ["Pb", "3a", 0, 0, 0.398], ["Pb", "3a", 0, 0, 0.7962], ["Sn", "3a", 0, 0, 0.5901], ["Te", "3a", 0, 0, 0.2938], ["S", "3a", 0, 0, 0.097], ["S", "3a", 0, 0, 0.4953], ["S", "3a", 0, 0, 0.6988], ["S", "3a", 0, 0, 0.8936]], "relaxed_in": "r²SCAN+rVV10", "starting_structure": "a calculated one from the Materials Project"}, "ground_state": {"method": "r²SCAN+rVV10", "program": "dft", "energy_above_hull_meV_per_atom": 28, "magnetic_order": "none"}, "notes_on_the_results": {"notes": ["Since the unshifted direct gap with the coupling is so narrow, none of the figures in these notes is given as a value.", "Every transition is moved up by 0.16 eV, which without the coupling would make the least direct gap 0.65 eV, as in HSE06. The coupling narrows r²SCAN's least direct gap by 0.43 eV, to 0.07 eV, which the shift makes 0.23 eV. It narrows r²SCAN's band gap by 0.43 eV, and the same change turns the 0.63 eV in HSE06 into 0.21 eV.", "Averaged over polarisations, absorption reaches 1 per μm (10⁴ cm⁻¹) at 0.29 eV, which is 0.08 eV above the band gap of 0.21 eV, and 10 per μm at 0.99 eV. At 589 nm (2.10 eV) it is 43 per μm.", "The polarisations' onsets lie close together: their spread, from where one reaches 1 per μm to where all do, is 0.01 eV.", "Up to 7 eV, the mean ε₂, smoothed by 0.1 eV, has a peak of 30 at 2.9 eV.", "With the ions held, the mean permittivity is 25.68 in the static limit, for a long-wave index of 5.07 and a birefringence of 0.046. At 589 nm the mean refractive index is 4.70 (4.59 across c and 4.91 along c), with a birefringence of 0.320. That photon's energy lies above the direct gap, so the index there is the real part of a complex one, and can change fast with the wavelength. The mean index doesn't rise from 656 nm to 486, where it is 4.76 and 4.76, so it has no Abbe number.", "Sunlight (AM1.5G) offers 69.0 mA/cm² above the band gap of 0.21 eV, of which a film 500 nm thick on a mirror, with no reflection at its front, absorbs 68.2. With only the radiative loss of a perfect absorber with that gap, the film's efficiency would be 1.7%.", "Without the coupling, by the same functional and shift, absorption would reach 1 per μm at 0.83 eV, which is 0.20 eV above its band gap of 0.63 eV; at 589 nm the absorption would be 32 per μm and the index 5.18; the film's efficiency would be 18.4%.", "The shift exceeds the unshifted direct gap with the coupling, so the strength of the absorption near the edge is uncertain. The coupling could be strong enough here to have inverted the bands, which this crystal's symmetry wouldn't show. If it has, this isn't an ordinary insulator's spectrum. With the coupling the unshifted direct gap is under 0.15 eV. In this sum one k-point at so narrow a gap stands for its whole cell of the mesh, or is missed, so the absorption near the edge and the permittivity can be out several times over."], "on_the_method": {"known_error": "Our tests don't cover a spectrum that fails its checks."}}, "run_times": {"this_property": ["r²SCAN single point, 2 runs (10 atoms): 11 s (49 k-points) and 31 s (169 k-points) on 4 vCPUs.", "r²SCAN single point with band energies, 2 runs (10 atoms, 100 k-points): 24 s (bands at 36 k-points) and 29 s (bands at 56 k-points) on 4 vCPUs (Intel Xeon 6975P-C).", "HSE06 single point with band energies (10 atoms, 64 k-points, bands at 5 k-points): 37 s on 16 vCPUs (AMD EPYC).", "r²SCAN+SOC single point with band energies (10 atoms, 64 k-points, with a search for the band edges over many further k-points): 2.5 min on 4 vCPUs (Intel Xeon Platinum 8124M).", "r²SCAN+SOC ground state and band symmetries (10 atoms, 6×6×6 k-mesh): 69 s on 16 vCPUs (AMD EPYC).", "r²SCAN+SOC single point with independent-particle optics (10 atoms, 169 k-points, 4,563-point k-mesh for the optics, 210 bands): 17 min on 16 vCPUs (Intel Xeon).", "r²SCAN single point with independent-particle optics (10 atoms, 169 k-points, 4,563-point k-mesh for the optics, 105 bands): 58 s on 16 vCPUs (AMD EPYC).", "r²SCAN single point with independent-particle optics (10 atoms, 128 k-points, 105 bands, k·p interpolation between the k-points): 76 s on 4 vCPUs (Intel Xeon).", "Together these used 5.6 vCPU-hours."]}}